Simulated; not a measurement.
{"formula": "La21V8C12Bi7", "space_group": "Fm-3m", "property": "relaxed structure and formation energy", "method": {"name": "r²SCAN", "program": "dft", "known_error": "On magnetic metals in our tests, it missed measured formation enthalpies by 0.08 eV per atom and volumes by 2% on average. Its competing phases and elements may have used any of our builds. Put on one zero, their energies agreed within 0.13 meV per atom in nine of ten, but about one magnetic run in fifty ended in another state."}, "notes": ["A learned potential took the relaxation's first steps, and DFT finished it. No distortion of lower symmetry was looked for, except any that an order of spins or orbitals brings, so the crystal may be unstable against one.", "The values with spin–orbit coupling rest on a further run, with no atom moved and the spins started along c. All the others leave it out.", "The hull is built from a list of measured and predicted phases of these elements, in the same method. Most of those were relaxed by a learned potential and then loosely by DFT, which in a few left the potential's cell as it was.", "In our tests the cohesive energies of 22 transition metals missed by 0.4 eV per atom on average, and a compound carries its elements' errors in proportion.", "Without spin–orbit coupling, which lowers free atoms of Tl, Pb, Bi and Po, the cohesive energy is too high.", "The states at the Fermi level are averaged over about 0.1 eV.", "A label such as La1 counts that element's sites, in the structure's order.", "Our list of phases has no other structure of this formula, so none was compared.", "r²SCAN can give a metal moments that are too large, or that the real one lacks, and can choose the wrong order."], "structure": {"cell": {"a": 16.809}, "sites": [["La", "4a", 0, 0, 0], ["La", "32f", 0.1368, 0.1368, 0.1368], ["La", "48i", 0.5, 0.1706, 0.1706], ["V", "32f", 0.3049, 0.3049, 0.3049], ["C", "48g", 0.104, 0.25, 0.25], ["Bi", "4b", 0.5, 0.5, 0.5], ["Bi", "24e", 0.2073, 0, 0]], "relaxed_in": "r²SCAN", "before_relaxation": {"source": "a guess, made by putting other elements into another crystal's structure, and relaxing or resizing it with learned potentials", "space_group": "Fm-3m", "cell": {"a": 16.828}, "sites": [["La", "4a", 0, 0, 0], ["La", "32f", 0.1356, 0.1356, 0.1356], ["La", "48i", 0.5, 0.1704, 0.1704], ["V", "32f", 0.3045, 0.3045, 0.3045], ["C", "48g", 0.1045, 0.25, 0.25], ["Bi", "4b", 0.5, 0.5, 0.5], ["Bi", "24e", 0.2095, 0, 0]]}}, "values": {"formation_energy_eV_per_atom": -0.73, "energy_above_hull_meV_per_atom": 0, "cohesive_energy_eV_per_atom": 5.46, "band_gap_eV": 0.0, "states_at_fermi_level_per_eV_per_atom": 0.3, "unenhanced_sommerfeld_coefficient_mJ_per_K2_per_mol_of_atoms": 0.7, "density_g_per_cm3": 6.9, "volume_Å3_per_atom": 24.73, "magnetic_order": "antiferromagnetic", "kind_of_order_is_decided_in_this_method": true, "net_moment_μB_per_formula_unit": 0.0, "formation_energy_with_spin_orbit_eV_per_atom": -0.722, "band_gap_with_spin_orbit_eV": 0.0, "states_at_fermi_level_with_spin_orbit_per_eV_per_atom": 0.3, "dimensions_of_bonding": 3, "is_polar": false, "nearest_neighbours_Å": {"V–C": 2.01, "La–C": 2.57, "La–Bi": 3.46}, "neighbours": {"La1": "6 Bi at 3.48 Å and 8 La at 3.98 Å", "La2": "3 C at 2.75 Å, 3 V at 3.15 Å, 3 Bi at 3.46 Å and 7 La (1 at 3.98 and 6 at 4.01 Å)", "La3": "2 C at 2.57 Å (86° apart), 2 V at 3.33 Å, 3 Bi (2 at 3.53 and 1 at 4.05 Å) and 9 La (1 at 3.78, 4 at 4.01 and 4 at 4.05 Å)", "V": "3 C at 2.01 Å, 3 V at 2.61 Å and 6 La (3 at 3.15 and 3 at 3.33 Å)", "C": "2 V at 2.01 Å (81° apart) and 4 La (2 at 2.57 and 2 at 2.75 Å) [CV₂La₄ octahedron, angles 81 to 98°]", "Bi1": "12 La at 4.05 Å [cuboctahedron]", "Bi2": "9 La (4 at 3.46, 1 at 3.48 and 4 at 3.53 Å)"}, "lowest_mixture_of_other_formulas": [{"formula": "La2Bi", "space_group": "I4/mmm", "share_of_atoms": 0.438, "formation_energy_eV_per_atom": -0.917, "structure_is_from": "the Materials Project"}, {"formula": "V6C5", "space_group": "P3_112", "share_of_atoms": 0.306, "formation_energy_eV_per_atom": -0.662, "structure_is_from": "the Materials Project"}, {"formula": "LaC", "space_group": "P-1", "share_of_atoms": 0.153, "formation_energy_eV_per_atom": -0.287, "structure_is_from": "Alexandria"}, {"formula": "La2C", "space_group": "R-3m", "share_of_atoms": 0.104, "formation_energy_eV_per_atom": -0.223, "structure_is_by_analogy": true}], "energy_above_that_mixture_meV_per_atom": -60}, "notes_on_the_results": {"notes": ["Through its 3 C, La2 shares edges with 3 V, and corners with 9 La (La–C–La 98 to 157°). Through its 2 C, La3 shares an edge with 1 La, and corners with 4 La (La–C–La 98°) and 4 V. Through its 3 C, V shares edges with 3 La, and corners with 6 La and 3 V (V–C–V 81°). That count leaves out Bi.", "The formation energy is relative to double hcp La, bcc V, graphite and rhombohedral Bi.", "The relaxed crystal is itself among the listed phases, one built by analogy with a form of La₂₁Mn₈C₁₂Bi₇."]}, "run_times": {"relaxation_and_ground_state": ["The learned potential PET-OMat, first guess at the structure, which DFT may not use (48 atoms): 10 s on 4 vCPUs (AMD EPYC).", "r²SCAN single point (48 atoms, 2×2×2 k-mesh, spin-polarised): 43 s on 4 vCPUs (Intel Xeon).", "r²SCAN single point, 22 runs (light settings): from 10 s (48 atoms, 3×3×3 k-mesh) to 3.5 min (96 atoms, 32 k-points, spin-polarised) on 16 vCPUs, summing to 31 min.", "r²SCAN relaxation, 4 runs (48 atoms, spin-polarised): from 90 s (5×5×5 k-mesh, 2 steps) to 3.2 min (4×4×4 k-mesh, 6 steps) on 16 vCPUs (Intel Xeon), summing to 9.4 min.", "r²SCAN single point with band energies (48 atoms, 5×5×5 k-mesh, bands at 20 k-points, spin-polarised): 9.1 min on 16 vCPUs (Intel Xeon).", "r²SCAN single point with density of states (48 atoms, 16 k-points, 128-point k-mesh for the density of states, spin-polarised): 75 s on 16 vCPUs (Intel Xeon).", "r²SCAN+SOC single point with density of states (48 atoms, 16 k-points, 128-point k-mesh for the density of states): 8.7 min on 16 vCPUs (Intel Xeon).", "Together these used 16 vCPU-hours."]}}